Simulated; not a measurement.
{"series": "Guests making the same hops into vacancies of amorphous Ti₄₂C₁₇N₄₁, in which only the guest changes", "guest": "Ir", "host": "amorphous Ti₄₂C₁₇N₄₁", "what": "One Ir atom on a site of Ti, hopping into a vacancy of that site's element beside it. A real glass needn't diffuse by vacancies, which can close up, above all when it's warm.", "method": "Plane-wave PAW DFT in our DFT code, in neutral cells at the host's own lattice, with a Gaussian smearing of 0.1 eV and no vibrational terms. r²SCAN relaxed the atoms to about 0.025 eV/Å, and ran climbing-image elastic bands to 0.06, at the one k-point (¼, ¼, ¼) and without the program's default test that a top has only one unstable direction. Its energies are single points with a search for lower electronic states, on a shifted 2×2×2 mesh, with a smooth cutoff centred on 570 eV, and are extrapolated to no smearing. PBEsol and RPBE have the same structures, scaled to the host's volume in that functional, with no relaxation or search of their own, so a very low barrier can come out negative. They start from r²SCAN's state, or for a foreign guest from V to Ni afresh, with a moment on it.", "search": "The learned potential PET-MAD-S 1.6 tried 24 random vacancies, each with up to three of its nearest like atoms. 22 stayed open at both ends of a hop with a barrier, and each took its easiest such hop. r²SCAN ran 12 of them for the host's own atom, and these are among those that it confirmed. So they aren't a fair sample of all its sites, and probably favour that atom over a guest. A guest starts from that atom's band. The potential also relaxed three bowed paths for it, and r²SCAN ran the lowest that went another way, if that was about as low. Other neighbours' hops, and the vacancy's way back round the guest, weren't tried.", "definitions": "The substitution energy is that of exchanging a host atom for the guest, with both elements as reservoirs. It and the binding count from any lower state to which the host relaxed once its atom was put back (host_settled_by_eV). A vacancy's formation energy is against its own element too. The binding is positive where the guest makes the vacancy cheaper to form. The barrier is the path's top over its start. The activation over the host's own atom is the guest's barrier, less that atom's on the same hop and less the binding. An element's reference is its crystal, relaxed in each functional: face-centred cubic Ir; hexagonal close-packed Ti. A rate is (kT/h) exp(−barrier/kT), with that prefactor assumed, for a guest that is already at the start. It ignores the hop back, and so is no rate of diffusion. Neighbours lie within 0.45 Å of the sum of the two covalent radii. Charges and volumes are Bader's, and are null where the program warned of unstable basins at or beside the guest, and for Be, whose charges proved erratic. Moments are Hirshfeld's, and in a host that is otherwise no magnet a small one on the cell alone may be an artefact. atoms_near lists those within 3.6 Å of the guest, by their x, y and z from it in Å. band is at the one k-point, and gives each image's distance of the guest from its start in Å, and its energy in eV. Of the other bands, an unfinished one was usually stopped as too high, so its top is no saddle, and one to no well ends under 0.05 eV below its top. band's_warnings are the program's own codes. estimated_change_at_a_relaxed_volume_eV comes from the pressures and the bulk modulus, and isn't included in any value.", "lab_check": "This sort of host hasn't been checked. In metallic glasses, changes between guests in the main method's mean activation over the host's own atom missed those in measured activation energies of diffusion by 105% of their size.", "known_errors": "Sites differ, and one guest's barriers in one host scatter by a median 60% of their mean. A missed path leaves a barrier too high. Twice as many bowed paths from another seed moved 48 barriers by a mean of 0.000 eV (0.0% of their mean size). Going from the one k-point to the mesh moved 1309 barriers of voids and vacancies by a mean of 0.05 eV (5% of their mean size), and a 3×3×3 mesh then moved 16 voids' barriers by a mean of 0.02 eV (1% of their mean size). VASP's r²SCAN, on the same structures, differed from 23 barriers by a mean of 0.005 eV (0.5% of their mean size). The test of a top's order left 13 voids' barriers unchanged, 12 of them in metallic glasses. Three more, in trial cells of nitrides, gave no comparison, as the repeat found a lower start. No larger cell was tried.", "the_host": {"cells": "3 periodic cells with no surface, chosen from four or five for a low energy and no strong Bragg peak, though so small a cell can be partly ordered or demixed. Learned potentials quenched them from the melt (NEP89, under 1 GPa, at about 100 K/ps; PET-MAD-S 1.6 at about 800 K/ps), with springs to keep hot anions from pairing. The learned PET-MAD-S 1.6 annealed each briefly and kept whichever of 380 or more local disturbances, swaps of unlike atoms among them, lowered it, and r²SCAN relaxed it to about zero stress. Such a glass can still settle further, and a deposited film can be more porous, less pure or crystalline.", "atoms_in_a_cell": {"C": 20, "N": 50, "Ti": 50}, "in_r²SCAN_without_spin": {"density_g_cm3": 4.28, "one_cell's_rough_bulk_modulus_GPa": 150, "states_at_the_Fermi_level_per_eV_and_atom": 0.25, "mean_Bader_charges_e": {"C": -0.75, "N": -1.59, "Ti": 1.89}}}, "over_the_hops": {"on_Ti_sites": {"substitution_energy_eV": {"count": 4, "mean": {"r²SCAN": 4.15, "PBEsol": 4.13, "RPBE": 3.82}, "r²SCAN's_range": [3.6, 4.6], "r²SCAN's_standard_error": 0.23, "methods'_agreement_beyond_0.05_eV": {"on_each_member's_sign": {"agree": 4, "disagree": 0}, "on_each_pair's_order": {"agree": 5, "disagree": 1}}}, "binding_to_the_vacancy_eV": {"count": 2, "mean": {"r²SCAN": -0.75, "PBEsol": -0.37, "RPBE": -0.66}, "r²SCAN's_range": [-0.84, -0.65], "r²SCAN's_standard_error": 0.09, "methods'_agreement_beyond_0.05_eV": {"on_each_member's_sign": {"agree": 2, "disagree": 0}, "on_each_pair's_order": {"agree": 1, "disagree": 0}}}, "barrier_eV": {"count": 4, "mean": {"r²SCAN": 1.05, "PBEsol": 1.11, "RPBE": 0.92}, "r²SCAN's_range": [0.49, 1.28], "r²SCAN's_standard_error": 0.19, "methods'_agreement_beyond_0.05_eV": {"on_each_member's_sign": {"agree": 4, "disagree": 0}, "on_each_pair's_order": {"agree": 4, "disagree": 2}}}, "activation_over_the_host's_own_atom_eV": {"count": 2, "mean": {"r²SCAN": 0.13, "PBEsol": 0.08, "RPBE": -0.04}, "r²SCAN's_range": [-0.56, 0.83], "r²SCAN's_standard_error": 0.7, "methods'_agreement_beyond_0.05_eV": {"on_each_member's_sign": {"agree": 2, "disagree": 0}, "on_each_pair's_order": {"agree": 1, "disagree": 0}}}}}, "hops": [{"hop": 1, "cell": 1, "between_sites_of": "Ti", "barrier_eV": {"r²SCAN": 0.49, "PBEsol": 0.98, "RPBE": 0.28}, "end_over_start_eV": {"r²SCAN": -0.73, "PBEsol": -0.67, "RPBE": -0.65}, "substitution_energy_eV": {"r²SCAN": 4.44, "PBEsol": 4.46, "RPBE": 4.03}, "binding_to_the_vacancy_eV": {"r²SCAN": -0.65, "PBEsol": -0.22, "RPBE": -0.61}, "activation_over_the_host's_own_atom_eV": {"r²SCAN": -0.56, "PBEsol": -0.44, "RPBE": -0.68}, "barrier_of_the_host's_own_atom_eV": {"r²SCAN": 1.7, "PBEsol": 1.65, "RPBE": 1.57}, "vacancy's_formation_energy_with_no_guest_eV": {"r²SCAN": 4.59, "PBEsol": 5.22, "RPBE": 3.99}, "log10_of_the_hop's_rate_per_s": {"100 °C": {"r²SCAN": 6.3, "PBEsol": -0.4, "RPBE": 9.1, "spread": 9.5}, "400 °C": {"r²SCAN": 9.5, "PBEsol": 5.8, "RPBE": 11.1, "spread": 5.3}}, "in_r²SCAN": {"with_no_vacancy": {"distance_from_the_site_Å": 0.9, "neighbours": {"N": {"count": 4, "shortest_Å": 2.04, "mean_Å": 2.06}, "Ti": {"count": 7, "shortest_Å": 2.65, "mean_Å": 2.89}}, "charge_e": 0.55, "volume_Å³": 17.3, "moment_μB": 0.0}, "at_the_start": {"neighbours": {"C": {"count": 1, "shortest_Å": 2.13, "mean_Å": 2.13}, "N": {"count": 4, "shortest_Å": 1.99, "mean_Å": 2.08}, "Ti": {"count": 7, "shortest_Å": 2.65, "mean_Å": 3.04}}, "charge_e": 0.85, "volume_Å³": 15.9, "moment_μB": 0.0}, "at_the_top": {"neighbours": {"C": {"count": 1, "shortest_Å": 1.89, "mean_Å": 1.89}, "N": {"count": 2, "shortest_Å": 1.92, "mean_Å": 1.95}, "Ti": {"count": 6, "shortest_Å": 2.83, "mean_Å": 3.03}}, "charge_e": 0.49, "volume_Å³": 20.1, "moment_μB": 0.0, "cell's_moment_μB": 0.6, "atoms_near": "C -0.81 -1.66 0.42; N -1.77 0.74 -0.18; N 1.70 0.13 -0.99; N 0.91 2.51 0.85; Ti -1.07 2.62 -0.03; Ti 1.84 1.98 -0.85; Ti -2.32 0.67 1.69; Ti 0.67 -2.50 1.69; N 2.35 -1.37 1.52; C -0.86 0.37 3.09; Ti -0.51 -3.03 -1.03; Ti 2.64 -1.45 -1.25; N 0.37 2.73 -2.23"}, "moving_most_across_the_top": "the guest", "at_the_end": {"neighbours": {"C": {"count": 2, "shortest_Å": 2.03, "mean_Å": 2.14}, "N": {"count": 4, "shortest_Å": 2.01, "mean_Å": 2.18}, "Ti": {"count": 7, "shortest_Å": 2.71, "mean_Å": 3.05}}, "charge_e": 0.93, "volume_Å³": 14.6, "moment_μB": 0.0}, "jump_Å": 2.32, "neighbours_left_behind": 6, "other_atoms_that_moved_over_1_Å": [], "band": [[0.0, 0.0], [0.4, 0.23], [0.4, 0.23], [0.0, 0.01], [0.1, 0.14], [0.4, 0.25], [1.0, 0.28], [1.6, 0.52], [2.4, -0.46], [2.4, -0.66], [2.3, -0.72]], "band's_warnings": ["neb_end_point"], "other_bands'_tops_eV": ["0.52"], "moved_with_spin": false, "rise_in_the_cell's_pressure_from_start_to_top_GPa": 1.84, "estimated_change_at_a_relaxed_volume_eV": {"barrier": -0.17}}}, {"hop": 2, "cell": 2, "between_sites_of": "Ti", "no_binding": "Beside the vacancy the guest led to an arrangement that is lower for the host's own atom too, and that gain would count as binding.", "barrier_eV": {"r²SCAN": 1.23, "PBEsol": 1.16, "RPBE": 0.96}, "end_over_start_eV": {"r²SCAN": 0.64, "PBEsol": 0.68, "RPBE": 0.43}, "substitution_energy_eV": {"r²SCAN": 4.6, "PBEsol": 4.39, "RPBE": 4.19}, "barrier_of_the_host's_own_atom_eV": {"PBEsol": 1.84, "RPBE": 1.67}, "vacancy's_formation_energy_with_no_guest_eV": {"r²SCAN": 3.32, "PBEsol": 3.8, "RPBE": 2.87}, "log10_of_the_hop's_rate_per_s": {"100 °C": {"r²SCAN": -3.7, "PBEsol": -2.7, "RPBE": 0.0, "spread": 3.7}, "400 °C": {"r²SCAN": 4.0, "PBEsol": 4.5, "RPBE": 6.0, "spread": 2.0}}, "in_r²SCAN": {"with_no_vacancy": {"distance_from_the_site_Å": 0.2, "neighbours": {"C": {"count": 1, "shortest_Å": 1.88, "mean_Å": 1.88}, "N": {"count": 4, "shortest_Å": 2.07, "mean_Å": 2.09}, "Ti": {"count": 7, "shortest_Å": 2.71, "mean_Å": 3.04}}, "charge_e": 0.83, "volume_Å³": 14.4, "moment_μB": 0.0}, "at_the_start": {"neighbours": {"C": {"count": 1, "shortest_Å": 2.06, "mean_Å": 2.06}, "N": {"count": 4, "shortest_Å": 2.03, "mean_Å": 2.08}, "Ti": {"count": 6, "shortest_Å": 2.69, "mean_Å": 3.01}}, "charge_e": 0.95, "volume_Å³": 15.0, "moment_μB": 0.0, "atoms_near": "N -0.71 -1.62 -0.99; N 1.24 0.40 -1.56; C -1.67 0.85 -0.85; N 1.77 -0.53 1.03; N -1.20 -0.50 1.72; Ti -0.42 0.43 -2.62; Ti -1.86 -2.04 0.67; N 1.12 2.65 0.09; Ti -2.59 0.74 1.23; Ti 0.71 -1.59 2.46; C -2.11 2.12 -0.89; Ti 2.56 1.76 -0.88; Ti 3.11 -1.15 -0.33; N 1.92 -2.45 -1.27; N -0.34 -3.18 1.19; Ti -0.44 3.41 0.75; Ti 0.16 -3.46 -0.83; N -1.75 2.38 2.01"}, "at_the_top": {"neighbours": {"C": {"count": 1, "shortest_Å": 2.08, "mean_Å": 2.08}, "N": {"count": 4, "shortest_Å": 1.96, "mean_Å": 2.13}, "Ti": {"count": 6, "shortest_Å": 2.66, "mean_Å": 3.08}}, "charge_e": 0.93, "volume_Å³": 14.9, "moment_μB": 0.0}, "moving_most_across_the_top": "the guest", "at_the_end": {"neighbours": {"C": {"count": 2, "shortest_Å": 2.23, "mean_Å": 2.4}, "N": {"count": 4, "shortest_Å": 1.98, "mean_Å": 2.12}, "Ti": {"count": 6, "shortest_Å": 2.59, "mean_Å": 3.0}}, "charge_e": 0.8, "volume_Å³": 15.4, "moment_μB": 0.0}, "jump_Å": 2.6, "neighbours_left_behind": 7, "other_atoms_that_moved_over_1_Å": [], "band": [[0.0, 0.0], [0.1, 0.11], [0.4, 0.15], [0.9, -0.02], [1.0, 0.1], [1.1, 0.48], [1.6, 1.2], [2.1, 0.84], [2.1, 1.03], [2.6, 1.17], [2.6, 0.59]], "band's_warnings": ["neb_end_point"], "moved_with_spin": false, "rise_in_the_cell's_pressure_from_start_to_top_GPa": 1.35, "estimated_change_at_a_relaxed_volume_eV": {"barrier": -0.08}}}, {"hop": 3, "cell": 2, "between_sites_of": "Ti", "no_binding": "The guest's places with and without the vacancy are 1.1 Å apart, so the difference between two sites might count as binding.", "doubts": ["At the start, the guest lies over 1 Å from its place in the hop of the host's own atom."], "barrier_eV": {"r²SCAN": 1.2, "PBEsol": 1.1, "RPBE": 1.28}, "end_over_start_eV": {"r²SCAN": 0.35, "PBEsol": 0.06, "RPBE": 0.46}, "substitution_energy_eV": {"r²SCAN": 3.95, "PBEsol": 3.98, "RPBE": 3.68}, "barrier_of_the_host's_own_atom_eV": {"r²SCAN": 0.81, "PBEsol": 0.87, "RPBE": 0.83}, "vacancy's_formation_energy_with_no_guest_eV": {"r²SCAN": 4.2, "PBEsol": 4.57, "RPBE": 3.51}, "log10_of_the_hop's_rate_per_s": {"100 °C": {"r²SCAN": -3.4, "PBEsol": -1.9, "RPBE": -4.4, "spread": 2.5}, "400 °C": {"r²SCAN": 4.1, "PBEsol": 4.9, "RPBE": 3.5, "spread": 1.4}}, "in_r²SCAN": {"with_no_vacancy": {"distance_from_the_site_Å": 0.6, "neighbours": {"C": {"count": 1, "shortest_Å": 2.15, "mean_Å": 2.15}, "N": {"count": 3, "shortest_Å": 2.07, "mean_Å": 2.14}, "Ti": {"count": 9, "shortest_Å": 2.51, "mean_Å": 2.93}}, "charge_e": 0.18, "volume_Å³": 16.6, "moment_μB": 0.0}, "at_the_start": {"neighbours": {"C": {"count": 1, "shortest_Å": 1.84, "mean_Å": 1.84}, "N": {"count": 2, "shortest_Å": 2.03, "mean_Å": 2.12}, "Ti": {"count": 8, "shortest_Å": 2.46, "mean_Å": 3.04}}, "charge_e": -0.1, "volume_Å³": 20.1, "moment_μB": 0.0, "atoms_near": "C 1.37 -1.23 -0.07; N -1.88 0.75 0.10; N 0.24 1.06 1.92; Ti 0.83 0.05 -2.31; Ti -2.02 0.28 -1.87; Ti -1.32 2.12 1.44; N 2.02 -2.23 0.12; Ti -0.73 -0.32 2.96; N 0.23 -1.97 2.35; N -0.27 1.70 -2.58; Ti 0.96 2.69 -1.35; Ti 2.00 1.82 1.72; N -2.54 -1.57 -1.24; Ti 0.00 -3.26 0.78; N 2.33 1.32 -2.05; N -1.92 -2.49 1.40; Ti -3.22 -0.06 1.27; N -0.93 -0.74 -3.31; N 3.39 0.77 0.79"}, "at_the_top": {"neighbours": {"C": {"count": 1, "shortest_Å": 2.06, "mean_Å": 2.06}, "N": {"count": 3, "shortest_Å": 2.05, "mean_Å": 2.2}, "Ti": {"count": 6, "shortest_Å": 2.63, "mean_Å": 3.0}}, "charge_e": 0.12, "volume_Å³": 20.3, "moment_μB": 0.0, "atoms_near": "N -0.27 1.40 1.48; C 0.12 -1.54 -1.36; N 1.12 -1.69 -0.50; N -0.31 -1.58 1.84; Ti 0.38 0.25 -2.59; N -2.51 1.12 -0.33; Ti -1.33 0.02 2.55; Ti -0.59 -2.87 0.24; Ti 1.52 2.18 1.26; N 2.89 1.14 0.34; Ti -1.79 2.42 0.94; Ti -2.52 0.63 -2.26; N 1.82 1.62 -2.47; N -2.49 -2.24 0.97; Ti 0.44 2.99 -1.79; N -0.78 1.87 -2.89"}, "moving_most_across_the_top": "the guest", "at_the_end": {"neighbours": {"C": {"count": 3, "shortest_Å": 2.09, "mean_Å": 2.18}, "N": {"count": 4, "shortest_Å": 2.1, "mean_Å": 2.12}, "Ti": {"count": 6, "shortest_Å": 2.64, "mean_Å": 3.0}}, "charge_e": 0.82, "volume_Å³": 14.5, "moment_μB": 0.0}, "jump_Å": 2.21, "neighbours_left_behind": 6, "other_atoms_that_moved_over_1_Å": [], "band": [[0.0, 0.0], [0.2, 0.56], [0.3, 0.65], [0.8, 1.22], [1.2, 1.01], [1.5, 1.02], [2.1, 0.65], [2.2, 0.4]], "other_bands'_tops_eV": ["1.22"], "moved_with_spin": false, "rise_in_the_cell's_pressure_from_start_to_top_GPa": -0.88, "estimated_change_at_a_relaxed_volume_eV": {"barrier": 0.08}}}, {"hop": 4, "cell": 3, "between_sites_of": "Ti", "barrier_eV": {"r²SCAN": 1.28, "PBEsol": 1.22, "RPBE": 1.15}, "end_over_start_eV": {"r²SCAN": -0.35, "PBEsol": -0.43, "RPBE": -0.31}, "substitution_energy_eV": {"r²SCAN": 3.6, "PBEsol": 3.68, "RPBE": 3.36}, "binding_to_the_vacancy_eV": {"r²SCAN": -0.84, "PBEsol": -0.53, "RPBE": -0.7}, "activation_over_the_host's_own_atom_eV": {"r²SCAN": 0.83, "PBEsol": 0.6, "RPBE": 0.6}, "barrier_of_the_host's_own_atom_eV": {"r²SCAN": 1.29, "PBEsol": 1.15, "RPBE": 1.25}, "vacancy's_formation_energy_with_no_guest_eV": {"r²SCAN": 3.02, "PBEsol": 3.43, "RPBE": 2.49}, "log10_of_the_hop's_rate_per_s": {"100 °C": {"r²SCAN": -4.4, "PBEsol": -3.6, "RPBE": -2.6, "spread": 1.8}, "400 °C": {"r²SCAN": 3.6, "PBEsol": 4.0, "RPBE": 4.5, "spread": 0.9}}, "in_r²SCAN": {"with_no_vacancy": {"distance_from_the_site_Å": 0.9, "neighbours": {"C": {"count": 2, "shortest_Å": 1.95, "mean_Å": 2.03}, "N": {"count": 2, "shortest_Å": 1.98, "mean_Å": 2.08}, "Ti": {"count": 7, "shortest_Å": 2.61, "mean_Å": 3.0}}, "charge_e": 0.32, "volume_Å³": 16.5, "moment_μB": 0.0}, "at_the_start": {"neighbours": {"C": {"count": 3, "shortest_Å": 2.02, "mean_Å": 2.1}, "N": {"count": 3, "shortest_Å": 2.03, "mean_Å": 2.09}, "Ti": {"count": 6, "shortest_Å": 2.68, "mean_Å": 2.97}}, "charge_e": 0.67, "volume_Å³": 15.9, "moment_μB": 0.0, "atoms_near": "C -0.87 -1.79 -0.33; N -1.87 0.71 0.36; C 1.44 -0.03 1.49; N 0.86 1.61 -1.03; N 2.07 -0.44 0.34; C -0.62 -1.29 -1.66; Ti 1.15 -2.40 -0.37; Ti 1.99 1.88 0.57; Ti -0.71 2.63 -0.64; Ti -2.81 -0.95 -0.49; N 0.38 2.57 1.54; Ti -2.20 0.06 2.36; Ti 0.76 1.16 3.01; N 2.34 -1.75 -2.07"}, "at_the_top": {"neighbours": {"C": {"count": 2, "shortest_Å": 2.08, "mean_Å": 2.11}, "N": {"count": 2, "shortest_Å": 1.92, "mean_Å": 1.99}, "Ti": {"count": 6, "shortest_Å": 2.67, "mean_Å": 2.93}}, "charge_e": 0.43, "volume_Å³": 17.4, "moment_μB": 0.0, "atoms_near": "N 0.07 1.88 0.36; N 1.45 -1.42 -0.40; C -1.68 -1.18 -0.33; C -1.42 -1.23 1.03; Ti 0.46 -2.20 1.44; N 1.32 -0.42 2.32; Ti 0.15 -2.22 -1.57; N -0.09 -0.36 -2.77; Ti -1.96 -0.23 -2.05; Ti 1.17 1.74 2.04; Ti 2.78 -0.83 0.97; N 1.60 1.95 -2.01; Ti -1.40 2.83 1.09; C 0.58 0.03 3.31; Ti 1.13 3.26 -0.56; N -2.68 1.04 2.09; N -0.09 -3.55 0.10"}, "moving_most_across_the_top": "the guest", "at_the_end": {"neighbours": {"C": {"count": 1, "shortest_Å": 2.13, "mean_Å": 2.13}, "N": {"count": 3, "shortest_Å": 1.97, "mean_Å": 2.07}, "Ti": {"count": 8, "shortest_Å": 2.75, "mean_Å": 2.9}}, "charge_e": 0.26, "volume_Å³": 16.8, "moment_μB": 0.0}, "jump_Å": 2.77, "neighbours_left_behind": 8, "other_atoms_that_moved_over_1_Å": [], "band": [[0.0, 0.0], [0.3, 0.09], [1.0, 0.64], [1.1, 0.66], [1.2, 0.72], [1.1, 0.61], [0.8, 0.06], [1.4, 0.63], [1.9, 1.32], [2.5, 0.07], [2.8, -0.36]], "other_bands'_tops_eV": ["1.32"], "moved_with_spin": false, "rise_in_the_cell's_pressure_from_start_to_top_GPa": 0.01, "estimated_change_at_a_relaxed_volume_eV": {"barrier": 0.0}}}], "run_times": ["r²SCAN relaxations and elastic bands in our DFT code, for a hop into a vacancy, 8 runs (119 atoms): 29 to 171 s each on one H200.", "searches for lower electronic states, and single points in r²SCAN, PBEsol and RPBE, in our DFT code, 15 runs (119 to 120 atoms): 32 to 106 s each on one H200.", "a search for paths on the learned potential PET-MAD-S 1.6, 4 runs (119 atoms): 546 to 1,232 s each on 4 vCPUs (AMD EPYC, Intel Xeon).", "r²SCAN relaxations in our DFT code, of a guest on the host's site, 4 runs (120 atoms): 196 to 298 s each on 8 vCPUs (AMD EPYC).", "r²SCAN relaxation of an element's crystal in our DFT code, 2 runs (1 to 2 atoms): 9 to 26 s each on 8 vCPUs (AMD EPYC).", "PBEsol relaxation of an element's crystal in our DFT code, 2 runs (1 to 2 atoms): 7 to 22 s each on 8 vCPUs (AMD EPYC).", "RPBE relaxation of an element's crystal in our DFT code, 2 runs (1 to 2 atoms): 7 to 21 s each on 8 vCPUs (AMD EPYC)."]}